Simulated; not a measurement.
{"material": "amorphous SiO₂/largely crystalline HfO₂ with an oxide layer of 75% Be and 25% Y", "family": "dipole layers between amorphous silica and largely crystalline hafnia", "design": {"dopant": "Be", "codopant": "Y", "share": 25}, "added_cations_1e14_per_cm2": {"Be": 5.44, "Y": 1.81}, "method": "Learned potentials made this structure. NEP89 quenched the two films, and PET-MAD relaxed them, and then, with every mass set to 25 u, melted the middle of the stack at 5000 K, held it at 3200 K for 4.5 ps, cooled it to 1400 K in 9 ps and then to 100 K, and relaxed it. r²SCAN at 500 eV (PAW, Γ point, dipole correction) then relaxed it for up to 12 steps, towards 0.12 eV/Å. Atoms tagged 0 stayed where the potentials put them, and those tagged 2 moved as one body. The undoped stacks' and crystalline oxides' values were calculated beforehand in the DFT code, with the same PAW files. A threshold shift is the vacuum step of a blank, which is the same stack with a layer of HfO₂, less this stack's.", "check_against_measurements": "This method missed its check: for six elements, differences between mean shifts were 0.32 V off, where 0.25 was allowed and predicting no change gives 0.44. That supports a large change's direction, and not its size. The other quantities are unchecked. No measured shift was compared for Be. Measured with Y alone, in other stacks: −0.14 V for 0.1 nm of its oxide, and −0.22 V for 0.7 nm (Zheng et al., IEEE Transactions on Electron Devices, 2022).", "limits": "There is no silicon channel, gate metal or fixed charge, and the layer was put at the interface by hand. The potentials have no explicit long-range electrostatics. PET-MAD's energies favour large dipoles more than r²SCAN's do, so it probably exaggerates differences between layers. The slab's free faces can set its gap. The melt's height is fixed by an assumed volume for each oxide, which the added thickness mostly repeats.", "note": "This is one small glass. Its step scatters from glass to glass by 0.6 to 1.2 V, depending on the layer, so only the mean of many is a prediction. A state's shares are as the DFT code divides it among the atoms, and another division would give other shares.", "zero_of_the_shifts": "The blank only adds HfO₂ to HfO₂, which should shift nothing, yet its vacuum step lies 0.26 ± 0.05 V from that of the stack with no layer, for an unknown cause. So the zero of these shifts is unsure by about that much, and those from the blank were mostly more negative than the measured ones. This layer's mean shift is negative from the blank and positive from the stack with no layer, so the calculation doesn't show which way it moves a threshold.", "threshold_shift_of_all_cells_V": {"mean": -0.084, "standard_error": 0.073, "cells": 128, "mean_from_the_stack_with_no_layer": 0.18}, "r2SCAN": {"vacuum_step_hafnia_less_silica_eV": -1.151, "slab_gap_eV": 4.161, "highest_filled_state_shares": {"O": 0.95, "Si": 0.01, "Hf": 0.02, "Be": 0.01, "Y": 0.0}, "lowest_empty_state_shares": {"O": 0.39, "Si": 0.0, "Hf": 0.61, "Be": 0.0, "Y": 0.0}, "threshold_shift_V": 0.417, "largest_force_left_eV_per_angstrom": 0.634, "dopants": {"Be": {"effective_coordination_number": 3.01, "oxygen_bond_angstrom": 1.583, "share_of_its_oxygens_on_Si": 0.57, "share_of_its_oxygens_on_Hf": 0.43}, "Y": {"effective_coordination_number": 4.94, "oxygen_bond_angstrom": 2.27, "share_of_its_oxygens_on_Si": 0.4, "share_of_its_oxygens_on_Hf": 0.7}}, "Si_O_Si_bridges": 40, "oxygens_on_one_Si": 16, "O_O_bonds": 0}, "structure_from_the_learned_potentials": {"cell_angstrom": [10.5, 10.5, 28.0], "elements": "O O Si O O O O O O O Si O O O Si Si O O Si Si O O Si Si O O Si O Si Si O Si Si Si Si Si O Si Si O Si O Si O O O O O Si O O O O O O Si O O O O O O O Si O O Si O O O O O O Hf Hf Hf O O O Hf O O O O O Hf O O O Hf Hf Hf O O O Hf O O O O O Hf O O O O O O O Hf O O O O Hf O Hf O O Hf Hf O O O Hf O O O O O Hf O Hf Hf Hf Hf O Hf O O O Hf O Hf Be Be Be Be O O O O O Be Y O O Y Be O O", "tags": "10100010110100101111011010000011100011111111101011110000100000100001011122112221211122111112122221211212212122121111121221112222222111121112222111111111111111111", "positions_angstrom": [[8.478, 8.732, 10.068], [10.096, 2.97, 6.105], [1.09, 9.719, 11.303], [10.276, 7.886, 8.228], [8.275, 9.634, 7.585], [0.673, 5.413, 7.347], [8.404, 5.04, 10.289], [6.567, 9.819, 5.44], [1.185, 6.319, 9.81], [4.08, 1.97, 17.309], [7.968, 6.648, 6.454], [6.814, 5.604, 16.896], [10.433, 0.871, 7.65], [6.603, 4.826, 8.446], [4.97, 6.577, 11.745], [10.237, 1.318, 6.095], [6.262, 1.61, 12.273], [0.396, 2.896, 13.486], [9.836, 3.786, 12.646], [2.281, 5.451, 10.665], [8.426, 7.992, 5.598], [3.708, 2.391, 11.212], [7.223, 2.736, 11.608], [3.906, 7.888, 8.004], [2.344, 8.708, 11.424], [9.047, 0.356, 5.471], [1.273, 0.52, 8.481], [5.052, 3.951, 6.625], [8.095, 9.594, 5.972], [8.754, 8.41, 8.537], [6.208, 3.873, 11.003], [3.887, 9.006, 11.027], [3.137, 2.732, 9.702], [2.573, 0.771, 5.941], [4.541, 2.48, 7.075], [5.128, 10.182, 6.105], [4.078, 0.075, 11.452], [0.517, 2.952, 15.16], [8.677, 8.922, 11.669], [7.96, 10.233, 12.171], [6.808, 5.084, 10.046], [8.295, 3.195, 12.744], [5.064, 1.975, 15.914], [2.635, 4.235, 9.627], [3.692, 6.249, 10.808], [2.347, 10.496, 7.376], [8.153, 2.384, 10.304], [4.578, 6.407, 7.855], [9.174, 3.634, 10.008], [1.969, 4.95, 12.142], [6.219, 6.408, 10.711], [10.342, 3.59, 11.108], [7.896, 7.128, 8.023], [5.435, 1.147, 6.787], [3.135, 2.264, 6.279], [9.962, 4.317, 7.067], [10.318, 8.973, 11.947], [4.354, 2.448, 8.682], [2.32, 7.533, 7.765], [6.473, 6.124, 6.097], [8.878, 5.3, 6.344], [1.109, 0.936, 5.26], [4.107, 8.655, 9.449], [0.96, 6.769, 8.241], [9.624, 3.639, 8.514], [4.681, 8.892, 6.99], [5.628, 5.337, 7.248], [1.899, 1.794, 9.262], [3.78, 10.468, 5.181], [8.352, 7.642, 12.577], [9.793, 5.252, 13.253], [0.887, 10.029, 9.708], [5.698, 5.642, 20.808], [6.953, 2.14, 22.39], [9.693, 7.033, 13.938], [5.742, 2.129, 18.696], [8.422, 5.644, 20.995], [5.699, 2.141, 20.807], [5.661, 0.392, 22.764], [5.624, 9.126, 18.59], [5.66, 7.397, 22.764], [9.794, 0.343, 19.28], [9.131, 1.887, 17.428], [1.004, 7.313, 14.793], [0.406, 3.893, 22.756], [9.538, 7.393, 21.282], [1.4, 0.554, 12.179], [4.182, 8.29, 15.206], [5.007, 0.551, 15.217], [2.507, 7.368, 16.07], [7.994, 0.277, 16.703], [6.956, 9.139, 22.39], [4.561, 3.387, 15.317], [3.174, 2.143, 21.004], [5.702, 9.138, 20.806], [9.536, 3.893, 21.282], [0.407, 0.392, 22.757], [10.055, 7.407, 19.056], [8.423, 9.142, 20.996], [1.76, 0.541, 18.391], [4.432, 0.477, 19.29], [4.286, 7.395, 21.294], [7.13, 7.367, 18.91], [8.103, 7.391, 22.812], [2.848, 3.893, 22.816], [6.824, 0.414, 18.457], [5.66, 3.895, 22.765], [0.87, 1.383, 15.263], [8.101, 3.893, 22.808], [1.698, 9.142, 22.389], [1.585, 3.549, 18.231], [0.406, 7.392, 22.757], [4.154, 9.73, 17.311], [9.707, 3.653, 15.736], [0.436, 5.462, 18.644], [5.021, 5.801, 13.174], [0.33, 1.987, 18.661], [0.449, 5.637, 20.8], [9.696, 3.821, 19.105], [1.7, 5.64, 22.388], [6.955, 5.643, 22.389], [4.586, 7.334, 19.092], [1.737, 8.522, 17.398], [1.89, 3.866, 15.395], [9.537, 0.394, 21.284], [3.171, 9.145, 21.004], [2.847, 0.393, 22.819], [3.172, 5.644, 21.002], [0.446, 2.141, 20.802], [8.103, 0.391, 22.811], [4.287, 0.394, 21.295], [9.385, 9.277, 17.194], [8.372, 7.464, 17.338], [0.44, 9.285, 18.61], [8.359, 3.846, 17.29], [4.288, 3.895, 21.292], [9.392, 5.637, 17.39], [3.172, 4.154, 17.038], [6.979, 3.798, 18.837], [0.448, 9.138, 20.802], [8.419, 2.142, 20.995], [1.7, 2.142, 22.388], [2.846, 7.393, 22.817], [5.855, 5.722, 18.71], [3.368, 0.438, 18.052], [2.881, 1.152, 12.119], [1.431, 1.329, 13.744], [7.411, 0.456, 13.344], [6.555, 2.276, 16.651], [4.903, 8.187, 11.986], [4.054, 5.844, 16.203], [6.766, 8.848, 16.839], [1.961, 5.872, 17.462], [4.51, 9.704, 15.801], [3.271, 3.907, 13.514], [2.908, 1.803, 13.514], [8.278, 7.126, 15.29], [5.777, 6.747, 15.128], [4.92, 1.347, 11.557], [7.806, 0.453, 14.797], [4.413, 4.125, 18.838]]}, "structure_after_r2SCAN": {"cell_angstrom": [10.5, 10.5, 28.0], "elements": "O O Si O O O O O O O Si O O O Si Si O O Si Si O O Si Si O O Si O Si Si O Si Si Si Si Si O Si Si O Si O Si O O O O O Si O O O O O O Si O O O O O O O Si O O Si O O O O O O Hf Hf Hf O O O Hf O O O O O Hf O O O Hf Hf Hf O O O Hf O O O O O Hf O O O O O O O Hf O O O O Hf O Hf O O Hf Hf O O O Hf O O O O O Hf O Hf Hf Hf Hf O Hf O O O Hf O Hf Be Be Be Be O O O O O Be Y O O Y Be O O", "tags": "10100010110100101111011010000011100011111111101011110000100000100001011122112221211122111112122221211212212122121111121221112222222111121112222111111111111111111", "positions_angstrom": [[8.44, 8.694, 10.059], [10.096, 2.97, 6.105], [1.057, 9.604, 11.237], [10.276, 7.886, 8.228], [8.275, 9.634, 7.585], [0.673, 5.413, 7.347], [8.339, 5.045, 10.291], [6.567, 9.819, 5.44], [1.138, 6.317, 9.801], [3.553, 1.684, 17.053], [7.968, 6.648, 6.454], [6.611, 5.394, 16.744], [10.433, 0.871, 7.65], [6.603, 4.826, 8.446], [4.892, 6.529, 11.726], [10.237, 1.318, 6.095], [6.208, 1.556, 12.196], [0.223, 2.835, 13.364], [9.717, 3.829, 12.602], [2.226, 5.446, 10.635], [8.426, 7.992, 5.598], [3.651, 2.372, 11.203], [7.144, 2.728, 11.548], [3.906, 7.888, 8.004], [2.327, 8.624, 11.38], [9.047, 0.356, 5.471], [1.273, 0.52, 8.481], [5.052, 3.951, 6.625], [8.095, 9.594, 5.972], [8.754, 8.41, 8.537], [6.114, 3.848, 10.95], [3.865, 8.956, 11.016], [3.119, 2.732, 9.683], [2.573, 0.771, 5.941], [4.541, 2.48, 7.075], [5.128, 10.182, 6.105], [4.019, 0.042, 11.399], [0.29, 2.733, 15.01], [8.668, 8.932, 11.644], [8.07, 10.341, 12.031], [6.748, 5.081, 10.043], [8.164, 3.253, 12.696], [4.571, 1.69, 15.691], [2.606, 4.229, 9.607], [3.633, 6.248, 10.759], [2.347, 10.496, 7.376], [8.085, 2.393, 10.253], [4.578, 6.407, 7.855], [9.108, 3.645, 9.982], [1.877, 4.961, 12.101], [6.157, 6.396, 10.711], [10.264, 3.632, 11.082], [7.896, 7.128, 8.023], [5.435, 1.147, 6.787], [3.135, 2.264, 6.279], [9.962, 4.317, 7.067], [10.308, 8.837, 11.877], [4.354, 2.448, 8.682], [2.32, 7.533, 7.765], [6.473, 6.124, 6.097], [8.878, 5.3, 6.344], [1.109, 0.936, 5.26], [4.125, 8.645, 9.444], [0.96, 6.769, 8.241], [9.624, 3.639, 8.514], [4.681, 8.892, 6.99], [5.628, 5.337, 7.248], [1.886, 1.784, 9.27], [3.78, 10.468, 5.181], [8.25, 7.741, 12.628], [9.717, 5.285, 13.249], [0.89, 9.98, 9.662], [5.097, 5.397, 20.565], [6.352, 1.895, 22.147], [9.54, 7.042, 14.008], [5.218, 1.831, 18.473], [7.82, 5.399, 20.752], [5.098, 1.896, 20.565], [5.06, 0.146, 22.522], [5.045, 8.826, 18.375], [5.058, 7.152, 22.521], [9.198, 0.166, 19.063], [8.583, 1.639, 17.204], [0.787, 7.385, 15.006], [-0.195, 3.648, 22.513], [8.936, 7.148, 21.04], [1.333, 0.437, 12.118], [3.88, 7.929, 14.997], [4.513, 0.258, 14.996], [2.304, 7.332, 16.303], [7.439, 0.044, 16.524], [6.354, 8.894, 22.147], [4.278, 3.218, 15.211], [2.572, 1.898, 20.761], [5.1, 8.893, 20.563], [8.934, 3.648, 21.039], [-0.194, 0.147, 22.514], [9.348, 7.166, 18.88], [7.822, 8.897, 20.753], [1.155, 0.289, 18.081], [3.821, 0.15, 19.001], [3.684, 7.15, 21.051], [6.472, 7.133, 18.678], [7.501, 7.146, 22.57], [2.246, 3.648, 22.573], [6.267, 0.08, 18.318], [5.058, 3.65, 22.522], [0.665, 1.162, 15.063], [7.499, 3.648, 22.565], [1.097, 8.896, 22.146], [1.099, 3.336, 18.092], [-0.196, 7.148, 22.514], [3.456, 9.3, 16.993], [9.484, 3.355, 15.669], [0.033, 5.234, 18.421], [4.887, 5.676, 13.106], [-0.214, 1.753, 18.419], [-0.152, 5.392, 20.557], [9.178, 3.633, 18.846], [1.098, 5.395, 22.145], [6.353, 5.398, 22.146], [3.955, 7.116, 18.892], [1.308, 8.051, 17.807], [1.649, 3.654, 15.263], [8.935, 0.148, 21.041], [2.57, 8.9, 20.761], [2.245, 0.148, 22.576], [2.57, 5.399, 20.759], [-0.156, 1.896, 20.559], [7.501, 0.146, 22.568], [3.686, 0.148, 21.052], [8.852, 9.029, 17.004], [7.909, 7.171, 17.25], [-0.189, 9.056, 18.471], [7.973, 3.678, 17.098], [3.686, 3.65, 21.05], [9.104, 5.44, 17.104], [2.767, 3.899, 16.962], [6.423, 3.521, 18.492], [-0.153, 8.893, 20.559], [7.818, 1.897, 20.752], [1.099, 1.897, 22.145], [2.244, 7.148, 22.574], [5.243, 5.457, 18.372], [2.754, 0.087, 17.787], [2.803, 1.057, 12.057], [1.359, 1.094, 13.655], [7.243, 0.399, 13.146], [6.05, 1.832, 16.457], [4.856, 8.142, 12.001], [4.024, 5.624, 16.63], [6.202, 8.55, 16.596], [1.597, 5.576, 17.222], [4.099, 9.381, 15.537], [3.084, 3.789, 13.412], [2.788, 1.681, 13.453], [7.977, 6.97, 15.178], [5.596, 6.617, 15.047], [4.846, 1.321, 11.515], [7.412, 0.228, 14.617], [3.886, 3.76, 18.762]]}, "run_times": ["melt and quench of 2 cells with the learned potential PET-MAD, 64 runs (161 atoms): 2,073 to 7,025 s each on 4 vCPUs (AMD EPYC, Intel Xeon).", "r²SCAN relaxation, 128 runs (161 atoms): 112 to 794 s each on 16 vCPUs (AMD EPYC, Intel Xeon).", "HSE06 single point, 4 runs (161 atoms): 350 to 705 s each on 16 vCPUs (AMD EPYC, Intel Xeon)."]}